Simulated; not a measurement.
{"formula": "Ca3Au2Sb2", "space_group": "C2/m", "property": "Mössbauer parameters", "of": {"nucleus": "197Au"}, "method": {"name": "r²SCAN+rVV10", "program": "dft", "known_error": "Those of linear gold(I) were 11 to 38% too small, and those of square-planar gold(III) up to 1.9 mm/s off, most of all where the measured one is near zero."}, "notes": ["Spin–orbit coupling is left out, which can move the gradients at and beside Au and Sb. In our tests it moved some heavy elements' by next to nothing, and Bi's in Bi₂Se₃ by over half.", "The line was fitted to shifts from −1.47 to +2.45 mm/s, so one outside that range may be further off."], "values": {"sites": {"Au": {"isomer_shift_mm_per_s": null, "quadrupole_splitting_mm_per_s": 3.38, "Vzz_1e21_V_per_m2": 31.3, "asymmetry": 0.32, "Vzz_axis": "at 85° to its shortest bond (to Au)"}}}, "structure": {"cell": {"a": 11.222, "b": 4.519, "c": 7.604, "beta": 108.05}, "sites": [["Ca", "2a", 0, 0, 0], ["Ca", "4i", 0.1606, 0, 0.648], ["Au", "4i", 0.3219, 0, 0.0542], ["Sb", "4i", 0.4443, 0, 0.6727]], "relaxed_in": "r²SCAN+rVV10", "starting_structure": "a calculated one from the Alexandria database"}, "ground_state": {"method": "r²SCAN+rVV10", "program": "dft", "energy_above_hull_meV_per_atom": 59, "magnetic_order": "none"}, "notes_on_the_results": {"notes": ["The parameters are for atoms at rest. Velocities are for the γ ray of 77.3 keV. The splitting has the sign of eQVzz, for the ground level's tabulated quadrupole moment Q of +547 mb (Stone, IAEA, INDC(NDS)-0833, 2021).", "At Au the isomer shift comes out as +4.02 mm/s.", "By Löwdin's projections in the DFT code, Au's d orbitals hold 9.70 electrons, and dxy + dx²−y² − (dxz + dyz)/2 − dz² is −0.02, with z along the axis of Vzz. These counts move charge from anions to cations, so they compare only between sites with like neighbours, and to about 0.03 electron. A positive imbalance makes Vzz more positive, but uneven p orbitals, which aren't counted, often outweigh it.", "The isomer shift is against a source in Pt, from the density at the nucleus by a straight line that is fitted to the measured shifts of 12 sites. It misses those by nearly a fifth of their range, so the shift isn't given as a value."]}, "run_times": {"this_property": ["r²SCAN+rVV10 single point with electric field gradients (7 atoms, 2,304 k-points): 1.9 min on 16 vCPUs (Intel Xeon).", "r²SCAN+rVV10 single point with electric field gradients on a coarser k-mesh as a check (7 atoms, 1,200 k-points): 2.9 min on 4 vCPUs (Intel Xeon).", "r²SCAN+rVV10 single point (7 atoms, 576 k-points): 18 s on 16 vCPUs (AMD EPYC).", "Together these used 48 vCPU-minutes."]}}